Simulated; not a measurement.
{"formula": "GeSi2H", "space_group": "P-3m1", "property": "one free layer's structure and bands, and the energy to peel it off the crystal", "method": {"name": "r²SCAN+rVV10, with HSE06 for the gap that is marked so", "program": "dft", "known_error": "In our tests its exfoliation energies lay within the wide scatter of measurements for three crystals and 35% under the one measurement for a fourth, the gaps of 11 monolayers were on average a fifth narrower than tunnelling spectra give on a substrate (which itself narrows them), and the ionisation energies of three dichalcogenides were within 0.15 eV of the usual values on a substrate, so that with the narrow gaps their affinities came out 0.4 to 0.6 eV too large, while wide-gap BN's ionisation energy was 1.5 eV too small. Those tests were all without HSE06."}, "notes": ["The layer's values leave out spin–orbit coupling.", "The shortest contact between the crystal's layers is H–H.", "The layer was relaxed with about 14 Å of vacuum between its images, keeping its symmetry, and wasn't tested for distortions or unstable vibrations. Its cell is converged to about 0.3% by its stress, with any steps made between relaxations in fixed cells.", "The space group and the ground state are the bulk crystal's, as are the sizes of the errors in the later notes, though their warnings about the method hold for the layer too."], "caution": "Some of these results are doubtful; see the notes after them.", "structure": {"free_layer": {"layer_group_in_its_standard_setting": "p-3m1", "cell": {"a": 3.886, "b": 3.886, "gamma": 120.0}, "columns": ["element", "x", "y", "height_Å"], "atoms": [["Ge", 0.3333, 0.6667, -0.439], ["Ge", 0.6667, 0.3333, 0.439], ["Si", 0.6667, 0.3333, -3.583], ["Si", 0.3333, 0.6667, -2.844], ["Si", 0.6667, 0.3333, 2.844], ["Si", 0.3333, 0.6667, 3.583], ["H", 0.6667, 0.3333, -5.08], ["H", 0.3333, 0.6667, 5.08]], "relaxed_in": "r²SCAN+rVV10"}, "bulk_crystal": {"cell": {"a": 3.886, "c": 11.332}, "sites": [["Ge", "2d", "1/3", "2/3", 0.0387], ["Si", "2d", "1/3", "2/3", 0.2509], ["Si", "2d", "1/3", "2/3", 0.6841], ["H", "2d", "1/3", "2/3", 0.5523]], "relaxed_in": "r²SCAN+rVV10", "starting_structure": "a calculated one, made by putting other elements into a structure from the Materials Project or the Crystallography Open Database and relaxing it with the learned potential PET-OMat"}}, "values": {"exfoliation_energy_meV_per_Å2": 11.9, "exfoliation_energy_meV_per_atom": 19, "layer_band_gap_eV": 0.91, "layer_gap_is_direct": false, "layer_least_direct_gap_eV": 1.07, "layer_valence_top_at": "Γ", "layer_conduction_bottom_at": "M", "layer_band_gap_hse06_eV": 1.27, "layer_ionisation_energy_eV": 4.44, "layer_electron_affinity_eV": 3.53, "layer_magnetic_order": "none", "layer_thickness_between_outermost_nuclei_Å": 10.16, "layer_strain_when_freed_percent": 0.0, "layer_spacing_in_the_crystal_Å": 11.33, "shortest_contact_between_layers_Å": 2.54}, "ground_state": {"method": "r²SCAN+rVV10", "program": "dft", "energy_above_hull_meV_per_atom": 44, "magnetic_order": "none"}, "notes_on_the_results": {"notes": ["Where the edges lie is less sure than the gap, since other valleys may come close.", "In HSE06, by the DFT code, at the same positions and without spin–orbit coupling, the layer's gap is 1.27 eV, indirect by 0.16 eV. The crystal's gap in HSE06 is 1.20 eV.", "The remaining notes are on the crystal's structure and ground state.", "At its size, the gap in r²SCAN+rVV10 is typically 20 to 40% too narrow, by our tests, and can be under half the real one."]}, "run_times": {"this_property": ["r²SCAN+rVV10 single point, 6 runs (8 atoms): from 8 s (64 k-points, cell with vacuum) to 15 s (256 k-points) on 4 vCPUs (Intel Xeon), summing to 66 s.", "r²SCAN+rVV10 single point (8 atoms, 256 k-points): 7 s on 16 vCPUs (Intel Xeon).", "r²SCAN+rVV10 relaxation in a fixed cell, 2 runs (8 atoms, 64 k-points, cell with vacuum, 4 steps): 11 to 12 s each on 4 vCPUs (Intel Xeon).", "r²SCAN+rVV10 relaxation in a fixed cell (8 atoms, 256 k-points, 4 steps): 7 s on 16 vCPUs (Intel Xeon).", "r²SCAN+rVV10 single point with band energies (8 atoms, 64 k-points, bands at 71 k-points, cell with vacuum): 7 s on 16 vCPUs (Intel Xeon).", "r²SCAN+rVV10 single point with band energies (8 atoms, 64 k-points, bands at 32 k-points, cell with vacuum): 14 s on 4 vCPUs (Intel Xeon).", "HSE06 single point with band energies, 2 runs (8 atoms): 22 s (144 k-points, bands at 3 k-points) and 23 s (98 k-points, bands at 1 k-point, cell with vacuum) on 16 vCPUs (Intel Xeon).", "Together these used 24 vCPU-minutes."]}}